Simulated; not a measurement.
{"material": "amorphous P₂Si₂O₉ on Ge", "family": "amorphous insulators on silicon, germanium and other cubic channels", "design": {"channel": "Ge", "host": "Si", "guest": "P", "share": 0.5, "nitrogen": 0}, "what": "one cell of amorphous P₂Si₂O₉", "formula": "O81P18Si18", "method": "Quenched from the melt with the learned potential PET-MAD, which also gave the vibrations, and relaxed with its cell in r²SCAN (our DFT code). The gap with vibrations is from one snapshot, so its difference from the gap at rest is noisy. A gap is at Γ. It passes over one filled level for every 20 anions, and up to as many empty ones that are spread over fewer than ten atoms. The optical permittivity is from r²SCAN in VASP.", "check_against_measurements": {"summary": "This method failed its check, against internal photoemission from one group on 12 channels and photoemission from seven groups on silicon. Between channels, a change in the insulator's conduction edge over the channel's valence edge was 0.68 eV off (root mean square), where 0.5 was allowed and predicting no change gives 0.70. A change of insulator was 0.69 eV off for electrons, against 0.64, and 0.87 for holes, against 0.92. Without silica, both were about twice as far off as predicting no change. Against internal photoemission, the conduction edges of insulators other than silica lay 0.5 eV too low on silicon, on average, and 0.5 eV too high on germanium. Barriers for holes were 0.7 eV too high on average, and Al₂O₃'s and HfO₂'s on silicon 0.9 to 2.3 eV too high. Nine of the alloy channels weren't compared, SiGe among them. The channel's gap, which the barrier for electrons subtracts, is unchecked, as are the density, the permittivity and the bonds.", "properties": {}}, "caveats": ["By our own rule, a cell is partly crystallised if its cations' strongest Bragg peak is over half a perfect crystal's. Glassy ones have 0.15 to 0.4 of it, and some lie between.", "The hybrid's gaps of these glasses can miss those of real films by about 2 eV either way. Silica's is 9.9 eV against a measured 8.9 (Afanas'ev and Stesmans, 2000)."], "quench_ps": 13.8, "partly_crystallised": false, "density_g_cm3": 1.999, "optical_permittivity_zz": 2.011, "gap_ev": {"r2scan": 5.475, "hse06": 6.594, "dielectric_dependent_pbe0": 9.942, "dielectric_dependent_pbe0_with_vibrations": 9.444}, "cations": {"P": {"anions_around": 4.0, "median_bond_angstrom": 1.57}, "Si": {"anions_around": 4.0, "median_bond_angstrom": 1.617}}, "largest_force_left_ev_angstrom": 0.073, "structure_from_learned_potential": {"lattice_angstrom": [[12.641, 0.0, 0.0], [0.0, 12.641, 0.0], [0.0, 0.0, 12.641]], "sites_fractional": [["O", 0.819, 0.8521, 0.8366], ["P", 0.4013, 0.2531, 0.3093], ["O", 0.0886, 0.3126, 0.2283], ["O", 0.0522, 0.0674, 0.7366], ["Si", 0.0814, 0.0085, 0.8475], ["O", 0.802, 0.2789, 0.3869], ["O", 0.958, 0.4972, 0.6525], ["O", 0.3592, 0.1875, 0.3939], ["Si", 0.3555, 0.9685, 0.0412], ["O", 0.1615, 0.9897, 0.4371], ["O", 0.3055, 0.2852, 0.2289], ["P", 0.9532, 0.9166, 0.2695], ["O", 0.1276, 0.6744, 0.6568], ["Si", 0.0158, 0.3933, 0.6034], ["O", 0.1621, 0.7822, 0.4815], ["O", 0.8005, 0.6401, 0.3143], ["P", 0.0213, 0.3255, 0.8356], ["Si", 0.6176, 0.1034, 0.1912], ["O", 0.5038, 0.1143, 0.2352], ["O", 0.4826, 0.7952, 0.279], ["O", 0.1129, 0.3761, 0.9054], ["O", 0.3105, 0.8767, 0.9645], ["O", 0.6195, 0.8894, 0.8394], ["O", 0.0494, 0.8539, 0.2575], ["O", 0.1186, 0.4114, 0.5261], ["Si", 0.9444, 0.5252, 0.7776], ["O", 0.6767, 0.6531, 0.6898], ["O", 0.2885, 0.9074, 0.5864], ["Si", 0.1639, 0.1172, 0.0559], ["O", 0.0774, 0.9191, 0.6104], ["O", 0.5107, 0.4231, 0.9168], ["Si", 0.2043, 0.366, 0.2288], ["O", 0.6106, 0.3306, 0.7762], ["O", 0.5757, 0.1563, 0.8661], ["O", 0.7378, 0.6308, 0.5032], ["O", 0.5605, 0.6077, 0.3073], ["O", 0.889, 0.9807, 0.6543], ["P", 0.7972, 0.2536, 0.2596], ["Si", 0.3579, 0.8146, 0.6418], ["O", 0.201, 0.4245, 0.1118], ["O", 0.4264, 0.2691, 0.8082], ["O", 0.7284, 0.8746, 0.0087], ["Si", 0.0545, 0.0585, 0.4252], ["Si", 0.0952, 0.6938, 0.7789], ["O", 0.1932, 0.5786, 0.4705], ["P", 0.4562, 0.792, 0.1553], ["P", 0.6797, 0.8651, 0.1195], ["O", 0.7737, 0.3452, 0.195], ["O", 0.8485, 0.7435, 0.6349], ["O", 0.9339, 0.7639, 0.9775], ["O", 0.1189, 0.0766, 0.9451], ["O", 0.665, 0.5079, 0.8424], ["P", 0.554, 0.7152, 0.3445], ["O", 0.8579, 0.8298, 0.3397], ["O", 0.264, 0.0431, 0.0866], ["Si", 0.1751, 0.901, 0.5263], ["P", 0.7759, 0.7589, 0.2954], ["O", 0.0758, 0.1621, 0.3575], ["O", 0.6656, 0.7811, 0.3446], ["O", 0.9853, 0.2225, 0.8708], ["O", 0.034, 0.4956, 0.3625], ["P", 0.998, 0.0124, 0.6378], ["P", 0.838, 0.5946, 0.4318], ["O", 0.5584, 0.9386, 0.4672], ["P", 0.814, 0.3626, 0.478], ["Si", 0.2582, 0.8406, 0.8544], ["O", 0.9992, 0.782, 0.7856], ["O", 0.8221, 0.4741, 0.4122], ["O", 0.4998, 0.4965, 0.7267], ["O", 0.7551, 0.7793, 0.1741], ["O", 0.8856, 0.9597, 0.1854], ["O", 0.6952, 0.71, 0.8944], ["O", 0.0484, 0.5835, 0.8207], ["O", 0.9079, 0.2012, 0.2403], ["Si", 0.2015, 0.3578, 0.0006], ["P", 0.1326, 0.4816, 0.4202], ["O", 0.4885, 0.3273, 0.2974], ["O", 0.9585, 0.9932, 0.3699], ["O", 0.1901, 0.7313, 0.8558], ["O", 0.3107, 0.3863, 0.9418], ["O", 0.4044, 0.6988, 0.1151], ["Si", 0.1978, 0.6804, 0.5494], ["O", 0.2031, 0.2357, 0.0333], ["P", 0.5378, 0.2244, 0.7681], ["P", 0.7438, 0.7117, 0.6027], ["O", 0.9289, 0.3392, 0.5225], ["P", 0.9369, 0.8283, 0.8823], ["O", 0.6256, 0.1264, 0.0638], ["P", 0.558, 0.842, 0.5277], ["O", 0.9792, 0.943, 0.8918], ["O", 0.6716, 0.8073, 0.5682], ["O", 0.8433, 0.5955, 0.8037], ["O", 0.0174, 0.094, 0.5449], ["Si", 0.0362, 0.1984, 0.2419], ["O", 0.4498, 0.0349, 0.9866], ["O", 0.3496, 0.8235, 0.7679], ["Si", 0.7198, 0.6169, 0.8066], ["O", 0.178, 0.9316, 0.8158], ["O", 0.7192, 0.157, 0.2535], ["O", 0.5204, 0.737, 0.4608], ["O", 0.9333, 0.4135, 0.8413], ["O", 0.4541, 0.2426, 0.0107], ["O", 0.407, 0.9023, 0.1418], ["O", 0.2187, 0.4322, 0.343], ["P", 0.5642, 0.4445, 0.8062], ["O", 0.5411, 0.1733, 0.6664], ["O", 0.0784, 0.1192, 0.1505], ["P", 0.7074, 0.8339, 0.8868], ["O", 0.0564, 0.33, 0.7118], ["O", 0.7328, 0.3676, 0.5587], ["O", 0.9361, 0.6398, 0.4679], ["Si", 0.421, 0.3301, 0.924], ["O", 0.4851, 0.829, 0.6241], ["O", 0.5747, 0.8023, 0.1028], ["Si", 0.5261, 0.1383, 0.9851], ["O", 0.3183, 0.703, 0.5913], ["O", 0.6628, 0.9644, 0.1815]]}, "structure_after_r2scan": {"lattice_angstrom": [[12.247, 0.164, -0.314], [0.164, 13.281, -0.565], [-0.314, -0.565, 12.083]], "sites_fractional": [["O", 0.8313, 0.8744, 0.83], ["P", 0.4615, 0.2034, 0.3402], ["O", 0.1452, 0.2224, 0.3054], ["O", 0.0443, 0.0698, 0.6909], ["Si", 0.0939, 0.0268, 0.8063], ["O", 0.8487, 0.2736, 0.4099], ["O", 0.9683, 0.5088, 0.6992], ["O", 0.4138, 0.1181, 0.3879], ["Si", 0.3826, 0.0042, 0.0202], ["O", 0.0968, 0.9278, 0.3859], ["O", 0.358, 0.2606, 0.2719], ["P", 0.8861, 0.8255, 0.2532], ["O", 0.1387, 0.6694, 0.6643], ["Si", 0.0306, 0.4036, 0.6607], ["O", 0.1156, 0.7459, 0.47], ["O", 0.7986, 0.5721, 0.3206], ["P", 0.0277, 0.3646, 0.9], ["Si", 0.6489, 0.1343, 0.1856], ["O", 0.5294, 0.1505, 0.2275], ["O", 0.4694, 0.7812, 0.2191], ["O", 0.1265, 0.4021, 0.9791], ["O", 0.3537, 0.9235, 0.9182], ["O", 0.6262, 0.9012, 0.7909], ["O", 0.9886, 0.777, 0.2249], ["O", 0.1375, 0.4165, 0.5893], ["Si", 0.9641, 0.5582, 0.827], ["O", 0.6845, 0.6346, 0.7038], ["O", 0.2406, 0.8955, 0.547], ["Si", 0.1812, 0.1372, 0.0254], ["O", 0.0255, 0.9042, 0.58], ["O", 0.5198, 0.475, 0.9783], ["Si", 0.2391, 0.3063, 0.2974], ["O", 0.593, 0.3869, 0.8071], ["O", 0.5648, 0.2111, 0.8619], ["O", 0.7246, 0.6116, 0.5041], ["O", 0.4382, 0.5897, 0.2215], ["O", 0.8527, 0.0003, 0.6467], ["P", 0.8229, 0.2759, 0.2786], ["Si", 0.3406, 0.8236, 0.5865], ["O", 0.1952, 0.373, 0.1951], ["O", 0.4103, 0.3367, 0.8578], ["O", 0.7126, 0.9298, 0.9859], ["Si", 0.9897, 0.9988, 0.3725], ["Si", 0.1147, 0.7131, 0.789], ["O", 0.1881, 0.554, 0.4795], ["P", 0.4904, 0.8209, 0.1031], ["P", 0.7082, 0.9123, 0.1096], ["O", 0.7684, 0.3656, 0.2413], ["O", 0.7969, 0.7685, 0.6253], ["O", 0.9679, 0.8309, 0.987], ["O", 0.1416, 0.1105, 0.897], ["O", 0.6688, 0.5507, 0.8883], ["P", 0.5008, 0.6747, 0.2686], ["O", 0.797, 0.7572, 0.2988], ["O", 0.271, 0.0538, 0.0665], ["Si", 0.121, 0.8667, 0.4939], ["P", 0.754, 0.6512, 0.2398], ["O", 0.0011, 0.0745, 0.2806], ["O", 0.6289, 0.6621, 0.2626], ["O", 0.9756, 0.2746, 0.929], ["O", 0.0401, 0.4311, 0.3984], ["P", 0.9608, 0.008, 0.6064], ["P", 0.8345, 0.5683, 0.449], ["O", 0.6226, 0.8521, 0.4149], ["P", 0.8307, 0.3487, 0.5166], ["Si", 0.2832, 0.8686, 0.8174], ["O", 0.0106, 0.795, 0.782], ["O", 0.8297, 0.4545, 0.4633], ["O", 0.4783, 0.5526, 0.7918], ["O", 0.779, 0.6312, 0.1244], ["O", 0.8188, 0.8674, 0.1459], ["O", 0.7009, 0.7529, 0.8962], ["O", 0.0732, 0.6227, 0.8562], ["O", 0.9366, 0.25, 0.2288], ["Si", 0.2207, 0.361, 0.0657], ["P", 0.1428, 0.4444, 0.464], ["O", 0.5353, 0.2813, 0.3907], ["O", 0.8859, 0.9223, 0.336], ["O", 0.2198, 0.7697, 0.8487], ["O", 0.3263, 0.4246, 0.0437], ["O", 0.4645, 0.754, 0.0051], ["Si", 0.185, 0.6663, 0.5414], ["O", 0.2426, 0.2429, 0.0283], ["P", 0.5097, 0.2927, 0.7863], ["P", 0.7104, 0.6963, 0.6047], ["O", 0.945, 0.3363, 0.5804], ["P", 0.9556, 0.8641, 0.8759], ["O", 0.6521, 0.1596, 0.0575], ["P", 0.5455, 0.7978, 0.4724], ["O", 0.9955, 0.9724, 0.8632], ["O", 0.5913, 0.7378, 0.5733], ["O", 0.8567, 0.6276, 0.8434], ["O", 0.966, 0.0593, 0.493], ["Si", 0.044, 0.1744, 0.2311], ["O", 0.4624, 0.0889, 0.986], ["O", 0.3638, 0.8411, 0.718], ["Si", 0.7272, 0.6405, 0.8342], ["O", 0.1885, 0.9454, 0.775], ["O", 0.7573, 0.1749, 0.2563], ["O", 0.4873, 0.7062, 0.3954], ["O", 0.955, 0.4643, 0.9033], ["O", 0.4889, 0.2895, 0.0485], ["O", 0.4468, 0.9323, 0.1122], ["O", 0.2404, 0.3797, 0.4153], ["P", 0.556, 0.4972, 0.8594], ["O", 0.4832, 0.2573, 0.6726], ["O", 0.0804, 0.1435, 0.1063], ["P", 0.7117, 0.8635, 0.8635], ["O", 0.0712, 0.3548, 0.7762], ["O", 0.7381, 0.3367, 0.5827], ["O", 0.933, 0.6211, 0.4868], ["Si", 0.435, 0.3834, 0.9881], ["O", 0.447, 0.8553, 0.5231], ["O", 0.6229, 0.8323, 0.1234], ["Si", 0.5402, 0.1864, 0.9882], ["O", 0.3098, 0.7069, 0.5521], ["O", 0.6808, 0.0087, 0.1774]]}, "run_times": ["r²SCAN and HSE06 on the channel's crystal in our DFT code (8 atoms): 44 s on 16 vCPUs (Intel Xeon).", "melt, quench and vibrations of the glass with PET-MAD, 6 runs (117 atoms): 1,514 to 3,008 s each on 4 vCPUs (AMD EPYC, Intel Xeon).", "r²SCAN relaxation of the glass in our DFT code, 6 runs (117 atoms): 183 to 1,057 s each on 16 vCPUs (AMD EPYC).", "levels of the glass in our DFT code, once with HSE06 and twice with dielectric-dependent PBE0, 6 runs (117 atoms): 254 to 480 s each on 16 vCPUs (AMD EPYC).", "melt and quench of the insulator on the channel with PET-MAD, 10 runs (247 atoms): 1,294 to 3,708 s each on 16 vCPUs (AMD EPYC).", "r²SCAN relaxation of the stack in our DFT code, 10 runs (247 atoms): 324 to 929 s each on 16 vCPUs (AMD EPYC, Intel Xeon)."]}